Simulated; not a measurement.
{"formula": "CuZn2InSe4", "space_group": "I-42m", "property": "infrared spectrum", "method": {"name": "r²SCAN, from the harmonic vibrations at Γ and the Born charges", "program": "dft", "known_error": "In our tests of r²SCAN on 200 measured infrared and Raman lines of 41 crystals, half of the frequencies were within 1.6% and nine in ten within 7%, soft ones worst, but no intensity was compared with a measurement."}, "notes": ["By symmetry, the optical modes are 2A1 + 2B1, seen in Raman spectra alone; 4B2 + 6E, seen in both Raman and infrared spectra; and A2, seen in neither.", "The lines are at their harmonic, transverse frequencies. Stability away from Γ wasn't calculated. Only some are described one by one, mostly the strongest. Intensities are areas, averaged over directions and for a mole of the formula as it's written. A relative one has the largest as 100. Brackets give the direction of the field that is absorbed. Only the main shares of the kinetic energy are given. A line with no motion named may still stretch bonds.", "The remaining notes are on the crystal's structure and ground state.", "r²SCAN puts Cu's and Ag's filled d levels too high, so such a compound's gap is typically 0.6 to 1.1 eV too narrow, and can close."], "values": {"infrared_active_lines": 10, "strongest_line_cm-1": 195, "its_intensity_km_per_mol": 541, "total_intensity_km_per_mol": 1250, "highest_polar_longitudinal_frequency_cm-1": 234, "lines": [{"frequency_cm-1": 65, "symmetry": "E (⊥ c)", "relative_intensity": 0, "raman_active": true, "kinetic_energy": "Se 36%, Zn 32%, Cu 20%"}, {"frequency_cm-1": 154, "symmetry": "E (⊥ c)", "relative_intensity": 3, "raman_active": true, "kinetic_energy": "Zn 42%, Cu 42%", "motion": "stretches Cu–Se"}, {"frequency_cm-1": 166, "symmetry": "B2 (∥ c)", "relative_intensity": 8, "raman_active": true, "kinetic_energy": "Cu 48%, In 20%, Se 16%", "motion": "stretches Cu–Se"}, {"frequency_cm-1": 195, "symmetry": "E (⊥ c)", "relative_intensity": 100, "raman_active": true, "kinetic_energy": "Se 46%, Zn 40%", "motion": "stretches Zn–Se"}, {"frequency_cm-1": 198, "symmetry": "B2 (∥ c)", "relative_intensity": 64, "raman_active": true, "kinetic_energy": "Zn 62%, Se 36%", "motion": "stretches Zn–Se"}, {"frequency_cm-1": 203, "symmetry": "E (⊥ c)", "relative_intensity": 35, "raman_active": true, "kinetic_energy": "Se 57%, Zn 39%", "motion": "stretches Zn–Se"}, {"frequency_cm-1": 210, "symmetry": "E (⊥ c)", "relative_intensity": 14, "raman_active": true, "kinetic_energy": "Se 66%, In 29%"}, {"frequency_cm-1": 220, "symmetry": "B2 (∥ c)", "relative_intensity": 7, "raman_active": true, "kinetic_energy": "Se 69%, In 25%"}], "all_absorbing_lines_cm-1": [65, 76, 82, 154, 166, 195, 198, 203, 210, 220], "their_relative_intensities": [0, 1, 0, 3, 8, 100, 64, 35, 14, 7]}, "structure": {"cell": {"a": 5.734, "c": 11.498}, "sites": [["Cu", "2a", 0, 0, 0], ["Zn", "4d", 0, 0.5, 0.25], ["In", "2b", 0, 0, 0.5], ["Se", "8i", 0.2356, 0.2356, 0.1284]], "relaxed_in": "r²SCAN", "starting_structure": "a calculated one from the Materials Project"}, "ground_state": {"method": "r²SCAN", "program": "dft", "energy_above_hull_meV_per_atom": 5, "magnetic_order": "none"}, "notes_on_the_results": {"notes": ["The Born charges, as means over directions and each element's atoms, are 0.95 for Cu, 2.09 for Zn, 2.83 for In and −1.99 for Se."]}, "run_times": {"this_property": ["r²SCAN DFPT Γ-point phonons, permittivity and Born charges with their ground state (8 atoms, 200 k-points, 2,880-point k-mesh for the field's response in a reduced basis): 23 min on 32 vCPUs (AMD EPYC)."]}}